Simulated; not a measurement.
{"formula": "Na3AgS2", "space_group": "Ibam", "property": "relaxed structure and formation energy", "method": {"name": "r²SCAN", "program": "dft", "known_error": "On compounds other than oxides and halides in our tests, it missed measured formation enthalpies by 0.06 eV per atom and volumes by 1.6% on average. Its competing phases and elements may have used any of our builds. Put on one zero, their energies agreed within 0.13 meV per atom in nine of ten, but about one magnetic run in fifty ended in another state."}, "notes": ["A learned potential took the relaxation's first steps, and DFT finished it. No distortion of lower symmetry was looked for, except any that an order of spins or orbitals brings, so the crystal may be unstable against one.", "The hull is built from a list of measured and predicted phases of these elements, in the same method. Most of those were relaxed by a learned potential and then loosely by DFT, which in a few left the potential's cell as it was.", "In our tests the cohesive energies of 22 transition metals missed by 0.4 eV per atom on average, and a compound carries its elements' errors in proportion.", "A label such as Na1 counts that element's sites, in the structure's order.", "The formation energy is relative to bcc Na, fcc Ag and orthorhombic S₈.", "r²SCAN puts Cu's and Ag's filled d levels too high, so such a compound's gap is typically 0.6 to 1.1 eV too narrow, and can close."], "caution": "Some of these results are doubtful; see the notes after them.", "structure": {"cell": {"a": 6.4, "b": 12.566, "c": 6.876}, "sites": [["Na", "4a", 0, 0, 0.25], ["Na", "8g", 0, 0.2665, 0.25], ["Ag", "4d", 0.5, 0, 0], ["S", "8j", 0.2302, 0.1313, 0]], "relaxed_in": "r²SCAN", "before_relaxation": {"source": "a measured one from the Crystallography Open Database", "space_group": "Ibam", "cell": {"a": 6.38, "b": 12.581, "c": 6.896}, "sites": [["Na", "4a", 0, 0, 0.25], ["Na", "8g", 0, 0.2703, 0.25], ["Ag", "4d", 0.5, 0, 0], ["S", "8j", 0.2317, 0.1303, 0]]}}, "values": {"formation_energy_eV_per_atom": -1.028, "energy_above_hull_meV_per_atom": 0, "cohesive_energy_eV_per_atom": 3.03, "band_gap_eV": 2.68, "gap_is_direct": false, "least_direct_gap_eV": 2.95, "density_g_per_cm3": 2.89, "volume_Å3_per_atom": 23.04, "magnetic_order": "none", "dimensions_of_bonding": 3, "is_polar": false, "nearest_neighbours_Å": {"Ag–S": 2.39, "Na–S": 2.75}, "neighbours": {"Na1": "4 S at 2.80 Å [NaS₄ tetrahedron, angles 104 to 117°]", "Na2": "4 S (2 at 2.75 and 2 at 2.83 Å) [NaS₄ tetrahedron, angles 103 to 124°]", "Ag": "2 S at 2.39 Å (180° apart)", "S": "1 Ag at 2.39 Å and 6 Na (2 at 2.75, 2 at 2.80 and 2 at 2.83 Å)"}, "shortest_distances_of_other_pairs_Å": {"Na–Na": 3.23, "Na–Ag": 3.4, "Ag–Ag": 3.44}, "lowest_mixture_of_other_formulas": [{"formula": "Na4Ag2S3", "space_group": "I4_1/a", "share_of_atoms": 0.75, "formation_energy_eV_per_atom": -0.937, "structure_is_by_analogy": true}, {"formula": "Na2S", "space_group": "Fm-3m", "share_of_atoms": 0.25, "formation_energy_eV_per_atom": -1.274, "structure_is_from": "the Materials Project"}], "energy_above_that_mixture_meV_per_atom": -6}, "measured": ["Measured at an unlisted temperature: a = 6.380 Å, b = 12.581 Å and c = 6.896 Å (Klepp and Bronger, Journal of the Less Common Metals, 1985; COD 1509476). The relaxed volume is 0.1% smaller. In the measured cell, the relaxed fractional coordinates put every atom within 0.05 Å of its measured place.", "Measured: volume 23.06 Å³/atom (diffraction)."], "notes_on_the_results": {"notes": ["Through its 4 S, Na1 shares edges with 4 Na, and corners with 12 Na (Na–S–Na 103 to 171°). Through its 4 S, Na2 shares edges with 5 Na, and corners with 10 Na (Na–S–Na 103 to 171°). That count leaves out Ag.", "Learned potentials relaxed some other structures of this formula and put them higher, and DFT didn't calculate them, so one may still be lower. The nearest is in space group R-3c, and is estimated to lie about 35 meV per atom higher.", "The relaxed crystal is itself among the listed phases, one from the Materials Project, and the Materials Project or the COD lists a sample in its space group.", "No moments survive from a start with parallel spins.", "The band gap is indirect, from the zone-boundary point k = (0.5, 0.5, 0) to Γ. The least direct gap lies at Γ. Here k is in the reciprocal axes of the conventional cell."]}, "run_times": {"relaxation_and_ground_state": ["r²SCAN single point, 2 runs (12 atoms): 8 s (32 k-points, spin-polarised) and 10 s (147 k-points) on 4 vCPUs (AMD EPYC).", "r²SCAN relaxation (12 atoms, 32 k-points, 4 steps): 17 s on 4 vCPUs (AMD EPYC).", "r²SCAN single point with band energies, 2 runs (12 atoms, 32 k-points): 15 s (bands at 61 k-points) and 15 s (bands at 19 k-points) on 4 vCPUs (AMD EPYC).", "Together these used 4.3 vCPU-minutes."]}}